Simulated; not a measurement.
{"formula": "CsEuBr3", "space_group": "Pnma", "property": "band gap", "method": {"name": "HSE06, without phonons or spin–orbit coupling", "program": "our DFT code", "known_error": "In our tests on three rock-salt chalcogenides of divalent europium, HSE06's gap was 1 to 1.5 eV narrower than the measured one, and we have no test on its other compounds."}, "notes": ["With divalent europium this gap depends on the code: VASP's is usually about 0.3 eV narrower than our DFT code's.", "HSE06 with spin–orbit coupling isn't set up here for magnets.", "The remaining notes are on the crystal's structure and ground state.", "r²SCAN can make the volume of a compound of divalent Eu 5% too small.", "r²SCAN puts europium's filled 4f states too high, so the real gap may be much wider than r²SCAN's.", "r²SCAN+rVV10 can choose the wrong magnetic order, or give one to a crystal that really has none."], "caution": "The crystal's structure or ground state is in some doubt; see the notes after the results.", "structure": {"cell": {"a": 8.345, "b": 11.693, "c": 8.01}, "sites": [["Cs", "4c", 0.0612, 0.25, 0.4818], ["Eu", "4a", 0, 0, 0], ["Br", "4c", 0.4924, 0.25, 0.5681], ["Br", "8d", 0.1998, 0.5352, 0.6959]], "relaxed_in": "r²SCAN+rVV10", "starting_structure": "a measured one from the Crystallography Open Database"}, "values": {"band_gap_eV": 3.32, "gap_type": "direct", "valence_top_at": "Γ", "conduction_bottom_at": "Γ", "least_direct_gap_eV": 3.32, "band_gap_with_spin_orbit_eV": null}, "measured": ["The measured optical gap is 2.9 eV, at an unstated temperature, by diffuse reflectance, on a powder, taken here to be of the form with space group Pnma (Straus et al., arXiv:2207.14330, 2022).", "A measured optical gap includes the effect of vibrations, which usually narrow it, by as much as 1 eV in the widest gaps. The exciton's binding lowers it too, and only some calculations include that. It can lie above a calculated one where the gap is indirect or forbidden, or where it is read from a Tauc plot, which depends on the kind of transition that is assumed.", "Measured: optical gap 2.9 eV (powder, diffuse reflectance)."], "ground_state": {"method": "r²SCAN+rVV10", "program": "our DFT code", "energy_above_hull_meV_per_atom": 19, "band_gap_eV": 1.34, "magnetic_order": "ferromagnetic", "kind_of_order_is_decided_in_this_method": false}, "notes_on_the_results": {"notes": ["Both edges belong to the majority spin.", "The remaining notes are on the crystal's structure and ground state.", "The magnetic order is undecided, since the lowest states are too close to rank with confidence.", "The gap depends on the order: in r²SCAN+rVV10 and on the same k-points, another state, with opposed spins and no net moment, has a gap that is 0.08 eV wider."]}, "run_times": {"this_property": ["Our DFT code, HSE06 single point with band energies (20 atoms, 12 k-points, bands at 6 k-points, spin-polarised): 61 s on 32 vCPUs (AMD EPYC)."]}}